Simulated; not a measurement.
{"fragment": "Ti(CH2)(CH3)Cp2", "formula": "TiC12H15", "abbreviations": {"Cp": "cyclopentadienyl, C5H5"}, "face": "C54-TiSi₂(111)", "about": "Part of a network of reactions for the thermal atomic layer deposition of TiSi2 on itself. The slab was cut from the crystal at rev-vdW-DF2's lattice (a = 4.805, b = 8.267, c = 8.541 Å), and is 6.9 Å thick, with its lowest 42% of atoms held and Si outermost. In rev-vdW-DF2 it had the lowest surface energy of 26 endings of 9 low-index faces that aren't polar, each in its smallest cell, at chemical potentials midway between those of the film's equilibria with its two neighbouring solids. In rev-vdW-DF2's tests of this slab with Cl, CO and an adatom, a finer k-mesh than the energies' moved an energy of adsorption by up to 0.01 eV (1.1%), a wider cell (where the site was the same) by 0.006 eV (0.5%), and more held layers by 0.04 eV (3.5%), where the percentages are of those energies' mean size. The film is taken to be this form of the crystal, though it may grow in another, or be amorphous.", "method": "Plane-wave PAW DFT. rev-vdW-DF2 made the structures and vibrations, from starts that learned potentials proposed, and r²SCAN+rVV10, optB88-vdW and RPBE are single points on those structures. optB88-vdW is close kin to rev-vdW-DF2, so their agreement shows little, and RPBE has no dispersion, so it binds large fragments too weakly. A star marks what is adsorbed. Each fragment is alone in its cell on a clean face, where a film that grows is crowded and rough. Energies are electronic, with no zero-point energy unless they say so. The slab is Ti32Si64, with its lowest 40 atoms held, in a cell of 1.82 nm² by 25 Å, with a dipole correction. Its k-mesh is 2×2 shifted for structures and 2×2 shifted for energies, which are extrapolated from a Gaussian smearing of 0.2 eV. Each energy had a search for lower electronic states. rev-vdW-DF2's also tested for a magnet, and the other methods have spin only where it found one. Free molecules and solids were relaxed in rev-vdW-DF2 too, in cells and meshes of their own, and each method has one cutoff for them and the slab. Atoms count as bonded within 1.22 times the sum of their covalent radii plus 0.1 Å, and hollows of different stacking aren't told apart. Wavenumbers are with the slab held still, so by the reduced mass the stretch of a bond to one of its atoms is too low, by up to about half where that atom is much the lighter.", "search": "The learned potential PET-MAD relaxed 112 starts, which were made by docking it at random sites. It then tried 96 changes to the lowest. Another learned potential relaxed 144 more starts. DFT relaxed 5 of the proposed structures.", "known_errors": ["Against 9 binding energies of H, O and small molecules on Ru, Rh and Ir, derived from measurements, the mean absolute error was 0.33 eV (29% of the mean size) in rev-vdW-DF2, 0.49 (43%) in r²SCAN+rVV10, 0.33 (29%) in optB88-vdW and 0.29 (25%) in RPBE. In rev-vdW-DF2, all of them were too strong. RPBE's error is mostly that of NH₃ and two alkanes, which it binds too weakly or not at all. In rev-vdW-DF2, 7 differences between them of over 0.2 eV (0.61 on average) were 25% off, and 100% had the right sign. So rev-vdW-DF2 missed our pass mark (0.2 eV and 25%, with differences under 50% off and 85% right in sign). Trends between faces are barely tested. No measured case had a halogen, a precursor or a large ligand, or was on Mo or a compound.", "In all 26 whole reactions that were checked against tabulated enthalpies (of metal halides, carbonyls and RuO₄), all four methods put the way from the gaseous precursor to the film too far uphill, by a mean 1.6 to 1.9 eV a molecule (47% to 57% of the mean size). Their spread doesn't show this error, and how it's shared among the steps is unknown.", "A random 75 early fragments were searched again, about three times as hard and from another seed. In rev-vdW-DF2 that found a state over 0.1 eV lower (3% of a mean formation energy) in 6 of them, by at most 0.8 eV. The larger ones among them had had about 50 to 65 starts on PET-MAD, where later ones have 112."], "first_starts_that_became_something_else_on_PET-MAD": {"Ti(cyclo[CH(CH2)CHCHCHCH])(CH3)(Cp)*": 24, "Ti(C2H5)Cp2*": 10, "Ti(CH2)Cp2* + CH3*": 9, "Ti(CH3)Cp2* + CH2*": 3}, "formation_energy_eV": {"reaction": "Ti(solid) + 12 CH4(g) → Ti(CH2)(CH3)Cp2* + 16.5 H2(g)", "rev-vdW-DF2": 10.5, "r²SCAN+rVV10": 11.75, "optB88-vdW": 10.26, "RPBE": 13.66, "range": "3.40 eV, 29% of their mean size (1.49 eV without RPBE)", "signs": "agree"}, "in_rev-vdW-DF2": {"bonded": "C to 1 Si and 1 Ti", "bonds_to_the_slab_Å": {"C2–Si(s)": [1.87], "C2–Ti(s)": [2.47]}, "own_bonds_Å": {"Ti1–C2": 2.23, "Ti1–C5": 2.19, "Ti1–C9": 2.4, "Ti1–C11": 2.43, "C9–C11": 1.42, "Ti1–C13": 2.42, "C11–C13": 1.41, "Ti1–C15": 2.36, "C13–C15": 1.42, "Ti1–C17": 2.37, "C9–C17": 1.42, "C15–C17": 1.42, "Ti1–C19": 2.38, "Ti1–C21": 2.41, "C19–C21": 1.42, "Ti1–C23": 2.41, "C21–C23": 1.41, "Ti1–C25": 2.42, "C23–C25": 1.42, "Ti1–C27": 2.4, "C19–C27": 1.42, "C25–C27": 1.41}, "bader_charge_e": -0.67, "bader_charges_e": {"Ti1": 1.69, "C2": -1.22, "C5": -0.35, "C9": -0.11, "C11": -0.12, "C13": -0.14, "C15": -0.15, "C17": -0.14, "C19": -0.14, "C21": -0.12, "C23": -0.15, "C25": -0.13, "C27": -0.1}, "work_function_eV": {"clean": 4.68, "with_it": 3.97}, "d_band_centre_of_the_bonded_atoms_when_clean_eV": 1.13, "largest_move_of_a_slab_atom_Å": 0.36, "wavenumbers_cm-1": "28 31 43 54 66 76 89 121 190 197 230 241 253 262 290 296 311 332 404 422 458 567 574 592 593 596 598 628 687 692 773 802 808 810 815 822 831 831 832 833 834 899 905 910 914 1007 1008 1015 1016 1053 1054 1060 1061 1129 1132 1134 1250 1253 1265 1364 1368 1369 1373 1402 1406 1431 1431 1434 1437 2882 2919 2997 3007 3041 3105 3110 3121 3126 3131 3133 3144 3150 3158 3163", "poses_and_their_eV_above_it_on_the_structures_mesh": [["C to 1 Si and 1 Ti", 0.0], ["Ti to 1 Si; C to 1 Si and 1 Ti; H to 1 Ti; C to 1 Si", 0.02], ["C to 1 Si and 1 Ti", 0.03]], "structure_Å": "Ti1 0.00 0.00 3.38; C2 0.60 0.46 1.28; H3 1.60 0.00 1.36; H4 0.61 1.55 1.37; C5 1.76 1.14 3.99; H6 1.82 1.29 5.09; H7 1.74 2.13 3.52; H8 2.68 0.62 3.68; C9 1.25 -1.61 4.66; H10 1.91 -1.27 5.44; C11 1.60 -1.83 3.30; H12 2.59 -1.67 2.86; C13 0.45 -2.25 2.60; H14 0.40 -2.50 1.55; C15 -0.63 -2.27 3.51; H16 -1.66 -2.55 3.27; C17 -0.13 -1.89 4.79; H18 -0.71 -1.83 5.71; C19 -1.30 1.04 5.09; H20 -1.00 0.90 6.12; C21 -2.19 0.21 4.36; H22 -2.70 -0.67 4.73; C23 -2.28 0.71 3.04; H24 -2.87 0.28 2.23; C25 -1.46 1.87 2.96; H26 -1.34 2.50 2.08; C27 -0.87 2.08 4.22; H28 -0.19 2.89 4.49; Ti(s) 1.68 0.52 -0.93; Si(s) -0.64 -0.29 0.10"}, "run_times": ["a search for a fragment's poses with the learned potential PET-MAD (124 atoms): 1,107 s on 16 vCPUs (AMD EPYC).", "relaxations with a learned potential, and not DFT (124 atoms): 33 s on one shared H100.", "rev-vdW-DF2 relaxation of a slab, 6 runs (96 to 124 atoms): 48 to 474 s each on 16 vCPUs (AMD EPYC, Intel Xeon).", "rev-vdW-DF2 single point on a slab, with a search for lower electronic states, 4 runs (96 to 124 atoms): 31 to 786 s each on 16 vCPUs (AMD EPYC, Intel Xeon).", "r²SCAN+rVV10 single point on a slab, with a search for lower electronic states, 2 runs (96 to 124 atoms): 117 to 302 s each on 16 vCPUs (AMD EPYC, Intel Xeon).", "optB88-vdW single point on a slab, with a search for lower electronic states, 2 runs (96 to 124 atoms): 30 to 44 s each on 16 vCPUs (AMD EPYC).", "RPBE single point on a slab, with a search for lower electronic states, 2 runs (96 to 124 atoms): 22 to 49 s each on 16 vCPUs (AMD EPYC, Intel Xeon).", "rev-vdW-DF2 force constants of an adsorbate by finite differences in the DFT code, 5 runs (124 atoms): 580 to 1,672 s each on 16 vCPUs (AMD EPYC, Intel Xeon)."]}